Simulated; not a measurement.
{"formula": "Tl2MnBr4", "space_group": "P2_1/m", "property": "magnetocrystalline anisotropy and orbital moments", "method": {"name": "r²SCAN with spin–orbit coupling, in the projected form, by second variation", "program": "dft", "known_error": "On insulators with first-row d³ or high-spin d⁵ ions in our tests, it missed the measured anisotropy by up to 0.35 meV per magnetic atom. On eight of those in the DFT code, second variation missed by up to 0.13 meV, which was half of that crystal's measured value, and gave the wrong sign for one with a tiny anisotropy. r²SCAN has no unique form for spins that can tilt. On 60 random magnets with small cells, in the DFT code but with older PAW data and coarser k-meshes, the spin–orbit part in its multicollinear form, which we trust less, differed from the projected form's by a median of 21%, and had the other sign for 6. In the projected form, second variation came within 10% of self-consistent runs for 56 of the 58 of those that had both."}, "notes": ["These values belong to the calculated collinear order, which may well not be the real one, and another order would have others.", "With so heavy an element, second variation can be a third off a self-consistent result.", "The anisotropy is for 0 K, and includes the dipolar energy. We haven't tested the orbital moments against measurements.", "An element's sites are numbered as they come in the structure.", "The remaining notes are on the crystal's structure and ground state.", "In our tests on five chlorides and bromides, the gap in r²SCAN with a U was up to 1.5 eV too narrow.", "With spin–orbit coupling a gap in r²SCAN+U+rVV10 is usually too narrow, so it needn't be nearer the real one than the gap without.", "r²SCAN+U+rVV10 can choose the wrong magnetic order, or give one to a crystal that really has none."], "caution": "Some of these results are doubtful; see the notes after them.", "values": {"anisotropy_constant_MJ_per_m3": 0.053, "anisotropy_energy_meV_per_magnetic_atom": 0.077, "easy_axis": "b", "hard_axis": "[−0.58 0 1]", "direction_is_clear_of_the_known_error": false, "orbital_moments_μB": {"spins along b": {"Mn": 0.017}, "spins along [1 0 0.52]": {"Mn": 0.014}}}, "structure": {"cell": {"a": 7.15, "b": 7.352, "c": 9.288, "beta": 109.24}, "sites": [["Tl", "2e", 0.2055, 0.25, 0.0438], ["Tl", "2e", 0.272, 0.25, 0.575], ["Mn", "2e", 0.7845, 0.25, 0.2081], ["Br", "2e", 0.5687, 0.25, 0.3696], ["Br", "2e", 0.6047, 0.25, 0.9272], ["Br", "4f", -0.0247, 0.0092, 0.7237]], "relaxed_in": "r²SCAN+U+rVV10 (U = 1.7 eV on Mn)", "starting_structure": "a calculated one from the Alexandria database"}, "ground_state": {"method": "r²SCAN+U+rVV10", "program": "dft", "energy_above_hull_meV_per_atom": 49, "magnetic_order": "antiferromagnetic"}, "notes_on_the_results": {"notes": ["In the calculated order, spins are opposed in all of the Mn–Mn pairs at 5.89 Å and in all at 6.43 Å. The real crystal's pattern can be another.", "Spin–orbit coupling is added to the collinear state by second variation. In r²SCAN the spin moments within atomic spheres are Mn ±4.32, Br1 ±0.04, Br2 ±0.04, Br3 ±0.04 μB. This calculation leaves out the U, so its moments and gap differ from the ground state's. Without spin–orbit coupling, and on a rough k-mesh, the gap is about 3.4 eV.", "The easiest direction comes out as b. Spins along [1 0 0.52] cost 0.077 meV per magnetic atom more, and along [−0.58 0 1], the hardest, 0.098. The barrier between the first two is K = 0.053 MJ/m³. In our tests on insulators semilocal functionals have missed by as much as this K, so which direction is easiest is in some doubt.", "In meV per magnetic atom, the energy along [1 0 0.52] less that along b is made of +0.074 from spin–orbit coupling in second variation and +0.002 from the dipolar fields between the atoms (without a sample's shape). Half the change in each element's spin–orbit energy is Tl −0.009, Mn +0.032, Br +0.050. That splits what two elements cause together equally between them, and would add up to the first part if second order were exact.", "Orbital moments are means over a site's atoms, projected on orthogonalised (Löwdin) atomic orbitals, in second variation, and positive where parallel to the atom's spin.", "The dipolar part is summed over the spin density of the run without spin–orbit coupling. It leaves out each atom's field on itself, taking an atom to be all the points that lie nearest to it. With touching spheres as the atoms, it would be +0.004 meV per magnetic atom, in place of +0.002.", "In its projected form, r²SCAN sees the spin density only along the direction that is being tested, so a tilt of the spins away from that direction has no exchange field.", "The finest k-mesh has 192 points, with a smearing of 0.05 eV. The directions are compared by their free energies at that smearing. The PAW data and the cutoff, of 528 eV, are the defaults of the DFT code."]}, "run_times": {"this_property": ["r²SCAN single point (14 atoms, 24 k-points, spin-polarised): 19 s on 4 vCPUs (Intel Xeon).", "NumPy and SciPy, dipolar sum over the spin density: 15 s on 4 vCPUs (Intel Xeon).", "r²SCAN single point with force-theorem magnetic anisotropy, continued from the converged state, 2 runs (14 atoms, 24 k-points, spin-polarised): 58 s and 3.0 min (192-point k-mesh for the non-self-consistent bands) on 4 vCPUs (Intel Xeon).", "Together these used 18 vCPU-minutes."]}}